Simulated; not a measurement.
{"formula": "YCuGa6", "space_group": "P4/mmm", "property": "electric field gradients and quadrupole couplings", "method": {"name": "r²SCAN", "program": "dft", "known_error": "In our tests on 74 crystals, 83 quadrupole couplings of various elements lay typically 10% from the measured ones, and within 25% four times in five, though small ones can be far off."}, "notes": ["The gradients are for atoms at rest. Vzz is the tensor's principal value of largest size. A coupling is the size of eQVzz/h, for the isotope's tabulated quadrupole moment Q (Stone, IAEA, INDC(NDS)-0833, 2021). A site's number counts its element's sites in the structure's order."], "caution": "Some of these results are doubtful; see the notes after them.", "structure": {"cell": {"a": 4.346, "c": 7.551}, "sites": [["Y", "1a", 0, 0, 0], ["Cu", "1b", 0, 0, 0.5], ["Ga", "2h", 0.5, 0.5, 0.1567], ["Ga", "4i", 0, 0.5, 0.3302]], "relaxed_in": "r²SCAN", "starting_structure": "a calculated one from the Alexandria database"}, "values": {"sites": {"Y": {"Vzz_1e21_V_per_m2": 0.57, "asymmetry": 0.0}, "Cu": {"Vzz_1e21_V_per_m2": 1.68, "asymmetry": 0.0, "Vzz_axis": "along c", "isotope": "63Cu", "quadrupole_coupling_size_MHz": 8.94, "highest_NQR_line_MHz": 4.47}, "Ga1": {"Vzz_1e21_V_per_m2": -3.27, "asymmetry": 0.0, "isotope": "69Ga", "quadrupole_coupling_size_MHz": 13.5, "highest_NQR_line_MHz": 6.76}, "Ga2": {"Vzz_1e21_V_per_m2": -4.36, "asymmetry": 0.98, "isotope": "69Ga", "quadrupole_coupling_size_MHz": 18.0, "highest_NQR_line_MHz": 10.4}}}, "ground_state": {"method": "r²SCAN", "program": "dft", "energy_above_hull_meV_per_atom": 23, "magnetic_order": "none"}, "notes_on_the_results": {"notes": ["By Löwdin's projections, Cu's d orbitals hold 9.68 electrons, and dxy + dx²−y² − (dxz + dyz)/2 − dz² is −0.01, with z along the axis of Vzz. These counts move charge from anions to cations, so they compare only between sites with like neighbours, and to about 0.03 electron. A positive imbalance makes Vzz more positive, but uneven p orbitals, which aren't counted, often outweigh it.", "At Y, Ga1 and Ga2, a coarser mesh of k-points may change the gradient by up to a quarter, or by 0.04 × 10²¹ V/m² where it is small.", "Where the asymmetry is near 1, Vzz's sign and axis say little."]}, "run_times": {"this_property": ["r²SCAN single point with electric field gradients (8 atoms, 2,744 k-points): 16 s on 16 vCPUs (AMD EPYC).", "r²SCAN single point with electric field gradients (8 atoms, 1,440 k-points): 27 s on 4 vCPUs (AMD EPYC).", "r²SCAN single point (8 atoms, 640 k-points): 24 s on 4 vCPUs (AMD EPYC).", "Together these used 7.7 vCPU-minutes."]}}